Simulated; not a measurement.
{"formula": "Ni3In2Sn", "space_group": "P6/mmm", "property": "phonon-limited electrical resistivity", "method": {"name": "Harmonic phonons and their coupling to the electrons by linear response in r²SCAN, without spin–orbit coupling, and then the Boltzmann equation, whose result our own script scales to the converged plasma energy", "program": "dft", "known_error": "In our tests it gave 0.35 to 1.6 times the measured resistivities of 37 compounds, and typically 0.85 times."}, "notes": ["The mesh of phonons stands for a supercell 13 Å wide. The electrons' smearing of 0.4 eV, with which the phonons were calculated, can hide a weak charge-density wave. For the sums over the Fermi surface, the phonons and their coupling were interpolated onto a much denser mesh.", "The resistivity that is given without an axis is the inverse of the conductivity's mean over directions, the mean free path is a mean too, and the plasma energy a root mean square.", "In our tests on 20 superconductors, λ in r²SCAN was typically 1.5 times the value inferred from experiment."], "caution": "Some of these results are doubtful; see the notes after them.", "values": {"resistivity_300K_microohm_cm": 9.3, "resistivity_by_axis_300K_microohm_cm": {"a": 19, "c": 4.6}, "resistivity_rise_300K_percent_per_K": 0.36, "resistivity_77K_microohm_cm": 1.5, "resistivity_of_8nm_wire_along_best_of_three_axes_300K_microohm_cm": 12, "current_weighted_mean_free_path_300K_nm": 14, "drude_lifetime_300K_fs": 20, "electronic_thermal_conductivity_by_wiedemann_franz_300K_W_per_m_K": 79, "plasma_energy_eV": 5.1, "plasma_energy_by_axis_eV": {"a": 3.7, "c": 7.1}, "root_mean_square_fermi_speed_1e6_m_per_s": 0.51, "states_of_both_spins_at_fermi_level_per_eV_per_atom": 0.64, "electron_phonon_coupling_lambda": 0.21, "transport_electron_phonon_coupling": 0.22, "phonon_energy_below_which_half_of_the_transport_coupling_lies_meV": 17, "phonon_energy_below_which_half_of_the_resistivity_at_77K_lies_meV": 15}, "structure": {"cell": {"a": 5.173, "c": 4.394}, "sites": [["Ni", "3f", 0.5, 0, 0], ["In", "2d", "1/3", "2/3", 0.5], ["Sn", "1a", 0, 0, 0]], "relaxed_in": "r²SCAN", "starting_structure": "a calculated one, made by putting other elements into a structure from the Materials Project or the Crystallography Open Database and relaxing it with the learned potential PET-OMat"}, "ground_state": {"method": "r²SCAN", "program": "dft", "energy_above_hull_meV_per_atom": 21, "magnetic_order": "none"}, "notes_on_the_results": {"notes": ["The density of states is averaged over much less than 0.1 eV, and a mean over that range differs from it.", "In μΩ cm, the resistivity is 1207 times the transport coupling, λ_tr, over the square of the plasma energy in eV, times 0.96 for how fully 300 K excites the phonons, and times 0.94 for the rest: the current favours the states that scatter least, and the bands change within kT of the Fermi level. The rise with temperature and the value at 77 K are by Ziman's formula, which at 77 K lay 10 to 80% above the full Boltzmann equation in our tests.", "The wire is a square one along c, the best of three directions at right angles, whose walls scatter every electron diffusely. Wires in other directions may differ: in our two tests on cubic metals, they gave up to 7% more in NiAl, and about twice as much in ReO₃.", "The mean free path isn't scaled to the converged plasma energy, and its convergence with the mesh for the Fermi surface wasn't checked. With an eighth of the points on the mesh for the Fermi surface, the resistivity comes out 2% lower, and changes by up to 3% along single directions, and the wire's differs by under 1%. The full mesh's density of states is within 3% of the converged one. The phonons' own mesh wasn't refined. The phonons were calculated directly at none of the wavevectors that would double the primitive cell, so an instability there could be missed.", "The Fermi level lies on a narrow peak, where the density of states is 27% above its mean over about 0.2 eV either way. The smeared phonons don't feel that peak, and scattering would wash it out, so λ may be too high. Spin fluctuations are left out, and if they are strong here they would add to the resistivity.", "The remaining notes are on the crystal's structure and ground state.", "Another structure of this formula, one from our own calculations in space group Pmma, lies 21 meV per atom below the crystal."]}, "run_times": {"this_property": ["r²SCAN single point, 2 runs (6 atoms): 7 s (150 k-points) and 13 s (1,100 k-points) on 4 vCPUs (Intel Xeon).", "r²SCAN relaxation (6 atoms, 441 k-points, 2 steps): 12 s on 4 vCPUs (Intel Xeon).", "r²SCAN DFPT electron–phonon coupling with its ground state, Boltzmann resistivity and Eliashberg equations (6 atoms, 9×9×9 k-mesh, 3×3×3 q-mesh, 20×20×20 fine k- and q-mesh): 6.3 min on 60 vCPUs (Intel Xeon).", "Together these used 6.4 vCPU-hours."]}}